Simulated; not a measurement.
{"property": "XPS core-level shifts at a defect", "host": "cuprite Cu₂O", "formula": "Cu2O", "space_group": "Pn-3m", "defect": "a vacancy of O", "symbol": "v_O(0)", "charge": 0, "series": ["Core-level shifts of the host's atoms around native defects in cuprite Cu₂O"], "method": "Every value is calculated by DFT, and not measured, in the plane-wave PAW program VASP 6.6.1. The cell has 120 sites, on a lattice from r²SCAN in our DFT code, with one mean-value k-point, a cutoff of 410 eV, a finer grid for the density than usual and the PAW files Cu and O. The start is the lowest state of this charge in an earlier search of many sites, shapes and spins, in r²SCAN and HSE06. Its relaxation is in the meta-GGA r²SCAN, as a closed shell. That state's bonds, charges and core levels are used to choose at most three atoms, within 5.5 Å of the defect. On that structure, r²SCAN, the screened hybrid HSE06 and the GGA PBEsol give each one's binding energy as the difference of two total energies (ΔSCF), without and with a whole core hole. Its electron leaves the cell, the valence electrons relax, and the atoms and the other core electrons are held. The hole has no spin, and there is no spin–orbit coupling. Such an energy holds a constant of the PAW file, so only its shift is given, from a reference in the same supercell. Our own code aligns each cell with the perfect one by its far atoms' core levels, and takes out the potential of a charged defect's images, as Kumagai and Oba's point charges (Phys. Rev. B 89, 195205) in the crystal's calculated static permittivity. Bader charges are from critic2, with the smooth valence density summed in the whole density's basins, so they can differ from all-electron ones. The warm-ups start from neutral atoms' density, which in a charged cell draws a harmless warning from VASP's mixer (BRMIX).", "definitions": "A positive shift is to a higher binding energy. It's that between two peaks of one sample, with one Fermi level, in the limit of few defects. A defect that moves the Fermi level also moves all the peaks together, which isn't counted. A charged defect's own potential is counted, with no screening by free carriers or by a nearby defect of the other sign. The initial-state part is from the Kohn–Sham core level in the ground state, and the screening part is the rest, which is negative where the electrons screen the hole better than at the reference. The final state is the one that an SCF with a closed shell reached, and there are no satellites, widths or intensities. Few atoms lie beside a dilute defect, so a shift doesn't show that its peak could be seen. A small v is a vacancy.", "lab_check": "This method missed its lab check, whose mark was a mean miss of 25%. On 36 shifts of a host's atom with one or two known bonds changed, r²SCAN's mean miss was 0.63 eV, or 56% of the measured shifts' mean size (59% in HSE06 and 52% in PBEsol). Of the 34 that were measured at 0.3 eV or more, it gave 33 the right sign and 1 almost no shift, but it gave the smaller shift of Si–H in silicon the wrong sign. All are lines of O, C, Si, Ge or As, so no metal's line was checked, and none was measured at a lone defect in a bulk crystal. They are of the same bond at a surface, at an interface or in a film, where its strain, screening and charge differ. Our shift was too large in 13 of the 14 where our defect was charged (mostly O–H), and too small in 15 of the 22 where it was neutral. On 6 shifts between two forms of a guest, mostly in heavily doped or implanted samples, r²SCAN's mean miss was 2.55 eV (89%), with every sign right. Most of that miss is from two shifts in SiO₂ between forms of opposite charge, which it made about 2.5 times too large.", "known_error": "In our tests in r²SCAN, a cell about twice as large moved 35 shifts at 16 charged defects by a mean 0.02 eV (1.5% of their mean size) and at most 0.08, and 12 shifts at 6 neutral ones by a mean 0.04 eV (6%) and at most 0.15, at a deep defect in silicon. A cutoff of 600 eV with harder PAW files for the light elements moved 20 shifts by a mean 0.01 eV (0.7%). Like atoms' core levels in the perfect cells differ by up to 0.04 eV, and mostly by under 0.01, so a shift of under 0.1 eV means little. Searching 61 defects again, with three times the random moves, found a lower state at 7 of their 183 stable charges (4%).", "notes": ["Any electrons in the empty site are counted in its neighbours' Bader charges, and can be shared out unevenly among like atoms, so only their sum is reliable."], "lines": [{"line": "Cu 2p", "atom": "Cu1", "which": "the Cu whose bonds the defect changes most, or one of several such, which is on or near a site of its own, 1.5 Å from the nearest part of the defect", "neighbours_in_r²SCAN": "1 O at 1.94 Å and 3 Cu at 2.43 to 2.44 Å", "Bader_charge_in_r²SCAN_e": 0.24, "against": "the line of Cu in the perfect crystal", "shift_eV": {"r²SCAN": -0.07, "HSE06": -0.06, "PBEsol": -0.09}, "agreement_between_methods": "The three methods agree that it's within 0.1 eV of zero. They span 0.03 eV.", "parts_in_r²SCAN_eV": {"initial_state": -0.09, "screening": 0.02}, "alignment_and_images_included_in_r²SCAN_eV": -0.05, "reference_sites_in_r²SCAN": [{"neighbours": "2 O at 1.84 Å", "Bader_charge_e": 0.55}]}, {"line": "O 1s", "atom": "O5", "which": "of the O at and around the defect, the one with the largest initial-state shift, which is on or near a site of its own, 3.4 Å from the nearest part of the defect", "neighbours_in_r²SCAN": "4 Cu at 1.85 to 1.94 Å", "Bader_charge_in_r²SCAN_e": -1.11, "against": "the line of O in the perfect crystal", "shift_eV": {"r²SCAN": -0.31, "HSE06": -0.32, "PBEsol": -0.31}, "agreement_between_methods": "The three methods agree on the sign. They span 0.01 eV, or 3% of their mean size.", "parts_in_r²SCAN_eV": {"initial_state": -0.18, "screening": -0.13}, "alignment_and_images_included_in_r²SCAN_eV": -0.05, "reference_sites_in_r²SCAN": [{"neighbours": "4 Cu at 1.84 Å", "Bader_charge_e": -1.1}]}], "structure_in_r²SCAN": {"shape": "A 4-fold site of O is empty. Of the host's other atoms, these have drawn together: Cu–Cu from 3.00 to 2.43 Å, Cu–Cu from 3.00 to 2.43 Å, Cu–Cu from 3.00 to 2.43 Å, Cu–Cu from 3.00 to 2.43 Å and Cu–Cu from 3.00 to 2.43 Å, and 1 more pairs.", "largest_force_eV_per_Å": 0.03, "triplet_above_the_closed_shell_at_this_structure_and_k_point_eV": 1.05, "nearest_and_most_shifted_atoms": {"columns": "atom, x, y and z (Å from the defect's middle), Bader charge (e), and initial-state shift (eV; Cu 2p and O 1s) from its own site in the perfect crystal, or for one of the defect's own atoms from its reference", "rows": ["Cu1 0.859 0.858 0.858 +0.24 -0.09", "Cu2 0.856 -0.861 -0.861 +0.24 -0.09", "Cu3 -0.864 -0.855 0.862 +0.24 -0.07", "Cu4 -0.864 0.852 -0.864 +0.24 -0.06", "O5 1.974 1.987 1.971 -1.11 -0.18", "O6 -1.969 1.978 -1.985 -1.11 -0.18", "O7 -1.968 -1.979 1.985 -1.11 -0.18", "O8 1.974 -1.990 -1.973 -1.11 -0.18", "Cu9 -1.048 1.054 3.143 +0.56 +0.08", "Cu10 -1.046 -1.055 -3.143 +0.56 +0.08", "Cu11 1.050 1.048 -3.144 +0.56 +0.08", "Cu12 -3.144 -1.050 -1.049 +0.56 +0.07", "Cu13 3.147 1.048 -1.046 +0.56 +0.08", "Cu14 -3.145 1.052 1.047 +0.56 +0.07", "Cu15 1.049 -1.052 3.146 +0.56 +0.08", "Cu16 3.148 -1.051 1.047 +0.56 +0.08"]}, "primitive_cell_Å": ["4.2470 0.0000 0.0000", "0.0000 4.2470 0.0000", "0.0000 0.0000 4.2470"], "supercell_matrix": [[-2, 1, 2], [2, -2, 1], [2, 1, 2]], "nearest_image_Å": 12.7}, "run_times": ["r²SCAN relaxation in VASP, with core levels and a triplet's single point (119 atoms): 838 s on 16 vCPUs (AMD EPYC).", "r²SCAN relaxation of the perfect cell in VASP, with core levels (120 atoms): 454 s on 16 vCPUs (AMD EPYC).", "r²SCAN single point in VASP, and its Bader charges in critic2, 2 runs (119 to 120 atoms): 458 to 498 s each on 16 vCPUs (Intel Xeon).", "r²SCAN single points without a core hole and with each, in VASP, from a semilocal warm-up, 3 runs (119 to 120 atoms): 741 to 840 s each on 16 vCPUs (AMD EPYC).", "HSE06 single point without a core hole, in VASP, from a semilocal warm-up, 2 runs (119 to 120 atoms): 2,066 to 2,578 s each on 16 vCPUs (AMD EPYC).", "HSE06 single point with a core hole, in VASP, from a semilocal warm-up, 4 runs (119 to 120 atoms): 1,105 to 2,310 s each on 16 vCPUs (AMD EPYC, Intel Xeon).", "PBEsol single points without a core hole and with each, in VASP, from a semilocal warm-up, 3 runs (119 to 120 atoms): 308 to 408 s each on 16 vCPUs (AMD EPYC).", "PBEsol single point without a core hole, in VASP, from a semilocal warm-up (120 atoms): 175 s on 16 vCPUs (AMD EPYC)."]}